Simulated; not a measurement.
{"series": "Permittivity and gap: rutile TiO₂, as a (hkl) film strained 25% of the way to the lattice of WO₂", "what_changes": "the film's plane", "about": "These values are gathered from the members' own records, and the series may have further members that aren't given here. A pair of members is compared in the methods that have both. The methods disagree on it if two put it in opposite orders, each by more than any stated margin, and it's otherwise too close to tell if one is within that margin. Signs are counted likewise. A percentage is null where the mean size is within the margin. Agreement between methods doesn't show that they're right.", "quantities": [{"quantity": "1000 over the static permittivity normal to the film", "methods_and_checks": ["DFT in VASP at 0 K, in small ordered cells, from structures that the learned potential PET-MAD proposed. Each functional has its own relaxations. A ferroelectric cell's permittivity is that of one frozen domain. So a dopant or strain that makes it more polar can lower it here, and yet raise it at room temperature, by bringing the Curie point nearer. No such permittivity has a check against measurements. Of the checks against measurements that bear on such cells, r²SCAN+rVV10 passed 1 and missed 3, as the members' records say. Undoped rutile TiO₂ is much too soft here. Its permittivity in r²SCAN+rVV10 is about 270 along a and 440 along c, against a measured 90 and 167 at room temperature, and 115 and 251 at 4 K (Samara and Peercy). So it probably turns polar too readily with strain or dopants. In PBEsol even the stress-free crystal distorts, by its vibration at (½, ½, ¼), which the real one doesn't."], "members": [{"member": "(001)", "note": "Its own record lists a doubt.", "r²SCAN+rVV10": 3.1, "PBEsol": 2.6, "LDA": 2.2}, {"member": "(100)", "note": "Its own record lists a doubt.", "r²SCAN+rVV10": 5.0, "PBEsol": 4.9, "LDA": 6.5}, {"member": "(101)", "note": "Its own record lists a doubt.", "r²SCAN+rVV10": 3.1, "PBEsol": 2.5, "LDA": 2.2}, {"member": "(110)", "r²SCAN+rVV10": 7.3, "PBEsol": 5.9, "LDA": 8.6}, {"member": "(111)", "r²SCAN+rVV10": 4.3, "PBEsol": 3.0, "LDA": 4.3}], "agreement": {"margin": 0.3, "all methods": {"on_each_member's_sign": {"agree": 5, "disagree": 0}, "on_each_pair's_order": {"agree": 9, "disagree": 0, "too_close_to_tell": 1}}, "PBEsol against r²SCAN+rVV10": {"on_each_member's_sign": {"agree": 5, "disagree": 0}, "on_each_pair's_order": {"agree": 9, "disagree": 0, "too_close_to_tell": 1}, "mean_difference": -0.78, "mean_absolute_difference_as_percent_of_the_mean_size": 17.1, "mean_absolute_difference_in_changes_between_members_as_percent_of_their_mean_size": 33.0}, "LDA against r²SCAN+rVV10": {"on_each_member's_sign": {"agree": 5, "disagree": 0}, "on_each_pair's_order": {"agree": 9, "disagree": 0, "too_close_to_tell": 1}, "mean_difference": 0.2, "mean_absolute_difference_as_percent_of_the_mean_size": 20.2, "mean_absolute_difference_in_changes_between_members_as_percent_of_their_mean_size": 68.0}}}, {"quantity": "1000 over the mean static permittivity", "methods_and_checks": ["DFT in VASP at 0 K, in small ordered cells, from structures that the learned potential PET-MAD proposed. Each functional has its own relaxations. A ferroelectric cell's permittivity is that of one frozen domain. So a dopant or strain that makes it more polar can lower it here, and yet raise it at room temperature, by bringing the Curie point nearer. No such permittivity has a check against measurements. Of the checks against measurements that bear on such cells, r²SCAN+rVV10 passed 1 and missed 3, as the members' records say. Undoped rutile TiO₂ is much too soft here. Its permittivity in r²SCAN+rVV10 is about 270 along a and 440 along c, against a measured 90 and 167 at room temperature, and 115 and 251 at 4 K (Samara and Peercy). So it probably turns polar too readily with strain or dopants. In PBEsol even the stress-free crystal distorts, by its vibration at (½, ½, ¼), which the real one doesn't."], "members": [{"member": "(001)", "note": "Its own record lists a doubt.", "r²SCAN+rVV10": 4.5, "PBEsol": 4.4, "LDA": 3.4}, {"member": "(100)", "note": "Its own record lists a doubt.", "r²SCAN+rVV10": 4.0, "PBEsol": 3.3, "LDA": 4.9}, {"member": "(101)", "note": "Its own record lists a doubt.", "r²SCAN+rVV10": 3.1, "PBEsol": 3.0, "LDA": 1.9}, {"member": "(110)", "r²SCAN+rVV10": 5.8, "PBEsol": 4.8, "LDA": 5.7}, {"member": "(111)", "r²SCAN+rVV10": 4.6, "PBEsol": 3.5, "LDA": 4.7}], "agreement": {"margin": 0.3, "all methods": {"on_each_member's_sign": {"agree": 5, "disagree": 0}, "on_each_pair's_order": {"agree": 6, "disagree": 2, "too_close_to_tell": 2}}, "PBEsol against r²SCAN+rVV10": {"on_each_member's_sign": {"agree": 5, "disagree": 0}, "on_each_pair's_order": {"agree": 7, "disagree": 0, "too_close_to_tell": 3}, "mean_difference": -0.6, "mean_absolute_difference_as_percent_of_the_mean_size": 13.6, "mean_absolute_difference_in_changes_between_members_as_percent_of_their_mean_size": 48.3}, "LDA against r²SCAN+rVV10": {"on_each_member's_sign": {"agree": 5, "disagree": 0}, "on_each_pair's_order": {"agree": 7, "disagree": 1, "too_close_to_tell": 2}, "mean_difference": -0.28, "mean_absolute_difference_as_percent_of_the_mean_size": 15.5, "mean_absolute_difference_in_changes_between_members_as_percent_of_their_mean_size": 90.0}}}, {"quantity": "the permittivity between fields of ±1 MV/cm normal to the film", "methods_and_checks": ["DFT in VASP at 0 K, in small ordered cells, from structures that the learned potential PET-MAD proposed. Each functional has its own relaxations. Of the checks against measurements that bear on such cells, r²SCAN+rVV10 passed none and missed 1, as the members' records say."], "members": [{"member": "(001)", "note": "The field switches it in PBEsol. Its own record lists a doubt.", "r²SCAN+rVV10": 403.0, "PBEsol": 510.0, "LDA": 375.0}, {"member": "(100)", "note": "Its own record lists a doubt.", "r²SCAN+rVV10": 176.0, "PBEsol": 224.0, "LDA": 143.0}, {"member": "(101)", "note": "Its own record lists a doubt.", "r²SCAN+rVV10": 317.0, "PBEsol": 409.0, "LDA": 282.0}, {"member": "(110)", "r²SCAN+rVV10": 125.0, "PBEsol": 146.0, "LDA": 109.0}, {"member": "(111)", "r²SCAN+rVV10": 212.0, "PBEsol": 275.0, "LDA": 215.0}], "agreement": {"margin": 11.2, "all methods": {"on_each_member's_sign": {"agree": 5, "disagree": 0}, "on_each_pair's_order": {"agree": 10, "disagree": 0}}, "PBEsol against r²SCAN+rVV10": {"on_each_member's_sign": {"agree": 5, "disagree": 0}, "on_each_pair's_order": {"agree": 10, "disagree": 0}, "mean_difference": 66.2, "mean_absolute_difference_as_percent_of_the_mean_size": 26.8, "mean_absolute_difference_in_changes_between_members_as_percent_of_their_mean_size": 31.0}, "LDA against r²SCAN+rVV10": {"on_each_member's_sign": {"agree": 5, "disagree": 0}, "on_each_pair's_order": {"agree": 10, "disagree": 0}, "mean_difference": -21.8, "mean_absolute_difference_as_percent_of_the_mean_size": 9.3, "mean_absolute_difference_in_changes_between_members_as_percent_of_their_mean_size": 13.3}}}, {"quantity": "the gap, in eV", "methods_and_checks": ["DFT in VASP at 0 K, in small ordered cells, from structures that the learned potential PET-MAD proposed. Each functional has its own relaxations, but for the hybrids and any G₀W₀, which are on the r²SCAN+rVV10 structures. Of the checks against measurements that bear on such cells, HSE06 passed 1 and missed none, as the members' records say."], "members": [{"member": "(001)", "note": "Its own record lists a doubt.", "r²SCAN+rVV10": 2.27, "PBEsol": 1.95, "LDA": 1.88, "HSE06": 3.45, "dielectric-dependent hybrid": 3.11}, {"member": "(100)", "note": "Its own record lists a doubt.", "r²SCAN+rVV10": 2.26, "PBEsol": 1.92, "LDA": 1.89, "HSE06": 3.45, "dielectric-dependent hybrid": 3.06}, {"member": "(101)", "note": "Its own record lists a doubt.", "r²SCAN+rVV10": 2.24, "PBEsol": 1.92, "LDA": 1.86, "HSE06": 3.42, "dielectric-dependent hybrid": 3.05}, {"member": "(110)", "r²SCAN+rVV10": 2.27, "PBEsol": 1.93, "LDA": 1.88, "HSE06": 3.45, "dielectric-dependent hybrid": 3.09}, {"member": "(111)", "r²SCAN+rVV10": 2.25, "PBEsol": 1.91, "LDA": 1.87, "HSE06": 3.44, "dielectric-dependent hybrid": 3.08}], "agreement": {"margin": 0.02, "all methods": {"on_each_member's_sign": {"agree": 5, "disagree": 0}, "on_each_pair's_order": {"agree": 0, "disagree": 0, "too_close_to_tell": 10}}, "PBEsol against r²SCAN+rVV10": {"on_each_member's_sign": {"agree": 5, "disagree": 0}, "on_each_pair's_order": {"agree": 1, "disagree": 0, "too_close_to_tell": 9}, "mean_difference": -0.332, "mean_absolute_difference_as_percent_of_the_mean_size": 14.7, "mean_absolute_difference_in_changes_between_members_as_percent_of_their_mean_size": null}, "LDA against r²SCAN+rVV10": {"on_each_member's_sign": {"agree": 5, "disagree": 0}, "on_each_pair's_order": {"agree": 0, "disagree": 0, "too_close_to_tell": 10}, "mean_difference": -0.382, "mean_absolute_difference_as_percent_of_the_mean_size": 16.9, "mean_absolute_difference_in_changes_between_members_as_percent_of_their_mean_size": null}, "HSE06 against r²SCAN+rVV10": {"on_each_member's_sign": {"agree": 5, "disagree": 0}, "on_each_pair's_order": {"agree": 2, "disagree": 0, "too_close_to_tell": 8}, "mean_difference": 1.18, "mean_absolute_difference_as_percent_of_the_mean_size": 52.4, "mean_absolute_difference_in_changes_between_members_as_percent_of_their_mean_size": null}, "dielectric-dependent hybrid against r²SCAN+rVV10": {"on_each_member's_sign": {"agree": 5, "disagree": 0}, "on_each_pair's_order": {"agree": 2, "disagree": 0, "too_close_to_tell": 8}, "mean_difference": 0.82, "mean_absolute_difference_as_percent_of_the_mean_size": 36.3, "mean_absolute_difference_in_changes_between_members_as_percent_of_their_mean_size": null}}}]}